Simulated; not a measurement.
{"formula": "Sr4Cu3Ga", "space_group": "Pmm2", "property": "electric field gradients and quadrupole couplings", "method": {"name": "r²SCAN", "program": "dft", "known_error": "In our tests on 74 crystals, 83 quadrupole couplings of various elements lay typically 10% from the measured ones, and within 25% four times in five, though small ones can be far off."}, "notes": ["The gradients are for atoms at rest. Vzz is the tensor's principal value of largest size. A coupling is the size of eQVzz/h, for the isotope's tabulated quadrupole moment Q (Stone, IAEA, INDC(NDS)-0833, 2021). A site's number counts its element's sites in the structure's order."], "caution": "Some of these results are doubtful; see the notes after them.", "values": {"sites": {"Sr1": {"Vzz_1e21_V_per_m2": 3.25, "asymmetry": 0.56, "isotope": "87Sr", "quadrupole_coupling_size_MHz": 24.0, "highest_NQR_line_MHz": 3.9}, "Sr2": {"Vzz_1e21_V_per_m2": -3.34, "asymmetry": 0.32, "isotope": "87Sr", "quadrupole_coupling_size_MHz": 24.7, "highest_NQR_line_MHz": 4.08}, "Sr3": {"Vzz_1e21_V_per_m2": -2.43, "asymmetry": 0.74, "isotope": "87Sr", "quadrupole_coupling_size_MHz": 17.9, "highest_NQR_line_MHz": 2.85}, "Sr4": {"Vzz_1e21_V_per_m2": -1.84, "asymmetry": 0.37, "isotope": "87Sr", "quadrupole_coupling_size_MHz": 13.6, "highest_NQR_line_MHz": 2.23}, "Cu1": {"Vzz_1e21_V_per_m2": -3.21, "asymmetry": 0.86, "Vzz_axis": "along a", "isotope": "63Cu", "quadrupole_coupling_size_MHz": 17.1, "highest_NQR_line_MHz": 9.53}, "Cu2": {"Vzz_1e21_V_per_m2": -5.51, "asymmetry": 0.52, "Vzz_axis": "along a", "isotope": "63Cu", "quadrupole_coupling_size_MHz": 29.3, "highest_NQR_line_MHz": 15.3}, "Cu3": {"Vzz_1e21_V_per_m2": -3.33, "asymmetry": 0.71, "Vzz_axis": "along a", "isotope": "63Cu", "quadrupole_coupling_size_MHz": 17.7, "highest_NQR_line_MHz": 9.57}, "Ga": {"Vzz_1e21_V_per_m2": -5.59, "asymmetry": 0.42, "isotope": "69Ga", "quadrupole_coupling_size_MHz": 23.1, "highest_NQR_line_MHz": 11.9}}}, "structure": {"cell": {"a": 4.473, "b": 4.574, "c": 11.337}, "sites": [["Sr", "1a", 0, 0, 0], ["Sr", "1b", 0, 0.5, 0.498], ["Sr", "1c", 0.5, 0, 0.7117], ["Sr", "1d", 0.5, 0.5, 0.2187], ["Cu", "1a", 0, 0, 0.3106], ["Cu", "1b", 0, 0.5, 0.8115], ["Cu", "1c", 0.5, 0, 0.4076], ["Ga", "1d", 0.5, 0.5, 0.9088]], "relaxed_in": "r²SCAN", "starting_structure": "a calculated one from the Alexandria database"}, "ground_state": {"method": "r²SCAN", "program": "dft", "energy_above_hull_meV_per_atom": 55, "magnetic_order": "none"}, "notes_on_the_results": {"notes": ["By Löwdin's projections, Cu1's d orbitals hold 9.79 electrons, and dxy + dx²−y² − (dxz + dyz)/2 − dz² is +0.01, with z along the axis of Vzz; Cu2's d orbitals hold 9.74 electrons, and dxy + dx²−y² − (dxz + dyz)/2 − dz² is +0.04, with z along the axis of Vzz; Cu3's d orbitals hold 9.79 electrons, and dxy + dx²−y² − (dxz + dyz)/2 − dz² is +0.01, with z along the axis of Vzz. These counts move charge from anions to cations, so they compare only between sites with like neighbours, and to about 0.03 electron. A positive imbalance makes Vzz more positive, but uneven p orbitals, which aren't counted, often outweigh it.", "At Sr1, Sr2, Sr3, Sr4 and Ga, a coarser mesh of k-points may change the gradient by up to a quarter, or by 0.04 × 10²¹ V/m² where it is small.", "Where the asymmetry is near 1, Vzz's sign and axis say little."]}, "run_times": {"this_property": ["r²SCAN single point with electric field gradients, 2 runs (8 atoms): 42 s (840 k-points) and 66 s (1,690 k-points) on 16 vCPUs (AMD EPYC).", "r²SCAN single point (8 atoms, 384 k-points): 71 s on 4 vCPUs (AMD EPYC).", "Together these used 34 vCPU-minutes."]}}